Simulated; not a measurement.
{"fragment": "cyclo[CH2CHCHCHCHCH]", "formula": "C6H7", "covered_by": "CO*, 8 in the cell, or 7.9 a nm²", "face": "Rh(111)", "about": "Part of a network of reactions for the thermal atomic layer deposition of Rh on itself. The slab was cut from the crystal at rev-vdW-DF2's lattice (a = 3.811 Å), and is 6.6 Å thick, with its lowest 50% of atoms held. In rev-vdW-DF2's tests of this slab with Cl, CO and an adatom, a finer k-mesh than the energies' moved an energy of adsorption by up to 0.01 eV (0.6%), a wider cell (where the site was the same) by 0.04 eV (2.1%), and more held layers by 0.06 eV (3.0%), where the percentages are of those energies' mean size. The clean slab has no moment in rev-vdW-DF2, but r²SCAN+rVV10 has a magnetic state that is 3 meV an atom lower, which isn't used.", "method": "Plane-wave PAW DFT in our DFT code. rev-vdW-DF2 made the structures and vibrations, from starts that learned potentials proposed, and r²SCAN+rVV10, optB88-vdW and RPBE are single points on those structures. optB88-vdW is close kin to rev-vdW-DF2, so their agreement shows little. RPBE has no dispersion, so it binds large fragments too weakly, to the slab and to each other. A star marks what is adsorbed. Energies are electronic, with no zero-point energy unless they say so. PET-MAD ran with D3 dispersion. The slab is Rh64, with its lowest 32 atoms held, in a cell of 1.01 nm² by 22.5 Å, with a dipole correction. Its k-mesh is 2×2 shifted for structures and 3×3 shifted for energies, which are extrapolated from a Gaussian smearing of 0.2 eV. Each energy had a search for lower electronic states. rev-vdW-DF2's also tested for a magnet, and the other methods have spin only where it found one. In a bond or a structure the slab's atoms are marked (s) and the layer's (l), and z is from the slab's highest atom under the layer alone. Atoms count as bonded within 1.22 times the sum of their covalent radii plus 0.1 Å, and hollows of different stacking aren't told apart. Wavenumbers are with the slab held still, so by the reduced mass the stretch of a bond to one of its atoms is too low, by up to about half where that atom is much the lighter. The layer is held still too, so the stretch of a heavy atom's bond to one of its light atoms can be several times too low. The layer's copies are spectators, and whatever the equation names is added to them. Every structure has that same count, which stay whole on the slab but are arranged anew, and its energy is taken against the layer alone, as its own search arranged it, which needn't be the lowest way. What is added can squeeze the spectators into the rest of a small cell, which can cost more than on a wide face at this coverage. Only a metal atom that is added, bare or in a complex, may bond to spectators, and not if one of its ligands is their like. Any other bond to one counts as another species, and so as another step. Whether such a layer would form, or last at a process's temperature, isn't tested here.", "the_layer_alone_in_rev-vdW-DF2": {"copies_by_their_bonds": {"C to 3 Rh": 8}}, "known_errors": ["Against 9 binding energies of H, O and small molecules on Ru, Rh and Ir, derived from measurements, the mean absolute error was 0.33 eV (29% of the mean size) in rev-vdW-DF2, 0.49 (43%) in r²SCAN+rVV10, 0.33 (29%) in optB88-vdW and 0.29 (25%) in RPBE. In rev-vdW-DF2, all of them were too strong. RPBE's error is mostly that of NH₃ and two alkanes, which it binds too weakly or not at all. In rev-vdW-DF2, 7 differences between them of over 0.2 eV (0.61 on average) were 25% off, and 100% had the right sign. So rev-vdW-DF2 missed our pass mark (0.2 eV and 25%, with differences under 50% off and 85% right in sign). Trends between faces are barely tested. No measured case had a halogen, a precursor or a large ligand, or was on Mo or a compound.", "That check is of clean faces. Among spectators only two values were checked, water's binding among O on Ru and CO's barrier to burning among O on Rh (with 0.44 of a layer, against the measured 0.5), and the mean absolute error was 0.18 eV (20% of the mean size) in rev-vdW-DF2, 0.33 (37%) in r²SCAN+rVV10, 0.18 (21%) in optB88-vdW and 0.27 (30%) in RPBE. These are too few for a pass.", "A lower arrangement may exist. A fragment that is no step's reactant has seldom had such a start.", "Of 161 random states and tops on covered faces, a search twice as long from another seed found one lower by over 0.1 eV for 29 (18%), by 1.12 eV at most, and only a higher one for 25. It found one for 1 of the 2 that had none.", "In 14 random cases with no spin in the narrower cells, VASP's r²SCAN+rVV10 gave the saddles' heights over their two ends within 0.008 eV of this program's on average (1.0% of their mean size), and 0.04 eV at worst."], "search": "The learned potential PET-MAD relaxed 56 starts, and then 32 changes to the lowest. Some were set aside, as it broke up (1 start). Another learned potential relaxed the lowest again. DFT relaxed 5 of the proposed structures.", "reaction": "6 CH4(g) → cyclo[CH2CHCHCHCHCH]* + 8.5 H2(g)", "its_energy_eV": {"covered": {"rev-vdW-DF2": 4.83, "r²SCAN+rVV10": 5.15, "optB88-vdW": 4.89, "RPBE": 8.3, "range": "3.47 eV, 60% of their mean size (0.32 eV without RPBE)", "signs": "agree"}, "clean": {"rev-vdW-DF2": 4.05, "r²SCAN+rVV10": 4.49, "optB88-vdW": 4.14, "RPBE": 6.49}}, "rise_from_the_clean_face_eV": {"rev-vdW-DF2": 0.78, "r²SCAN+rVV10": 0.66, "optB88-vdW": 0.76, "RPBE": 1.81, "range": "1.15 eV, 115% of their mean size (0.12 eV without RPBE)", "signs": "agree"}, "in_rev-vdW-DF2": {"bonded": "C to 1 Rh (×5)", "bonded_on_the_clean_face": "C to 1 Rh (×5)", "bonds_to_the_slab_Å": {"C1–Rh(s)": [2.25], "C3–Rh(s)": [2.22], "C5–Rh(s)": [2.16], "C10–Rh(s)": [2.25], "C12–Rh(s)": [2.19]}, "own_bonds_Å": {"C1–C3": 1.42, "C3–C5": 1.47, "C5–C7": 1.5, "C7–C10": 1.5, "C1–C12": 1.46, "C10–C12": 1.42}, "bader_charge_e": 0.23, "bader_charges_e": {"C1": -0.08, "C3": -0.09, "C5": -0.08, "C7": 0.05, "C10": -0.07, "C12": -0.08}, "work_function_eV": {"the_layer_alone": 7.17, "with_it": 6.22}, "wavenumbers_cm-1": "135 156 186 244 306 330 372 466 545 550 575 779 847 857 876 898 926 952 963 970 1040 1067 1127 1134 1147 1281 1309 1363 1374 1385 1405 1441 2810 3039 3083 3099 3109 3113 3115", "to_the_nearest_spectators_Å": ["H4–O(l) 2.16", "H6–O(l) 2.21", "H11–O(l) 2.25"], "structure_Å": "C1 0.00 0.00 2.15; H2 0.57 -0.85 2.54; C3 0.59 1.29 2.12; H4 1.61 1.40 2.50; C5 -0.25 2.49 2.07; H6 0.25 3.38 2.43; C7 -1.62 2.32 2.66; H8 -2.25 3.20 2.50; H9 -1.52 2.25 3.77; C10 -2.26 1.04 2.22; H11 -3.31 0.90 2.50; C12 -1.45 -0.12 2.12; H13 -1.89 -1.09 2.36; Rh(s) 0.72 0.45 0.07; Rh(s) -0.55 2.76 -0.05; Rh(s) -1.93 0.48 0.07; O(l) 3.70 1.95 2.60; O(l) 2.19 4.43 2.59; O(l) -4.46 -1.03 2.50"}, "run_times": ["a search for a fragment's layers with the learned potential PET-MAD (104 atoms): 1,546 s on 16 vCPUs (AMD EPYC).", "anneals by molecular dynamics, and relaxations with a learned potential, and not DFT (80 atoms): 103 s on one shared H100.", "relaxations with a learned potential, and not DFT, 2 runs (80 to 93 atoms): 1 to 4 s each on one shared H100.", "rev-vdW-DF2 relaxation of a slab in our DFT code, 9 runs (80 to 93 atoms): 43 to 325 s each on 16 vCPUs (AMD EPYC, Intel Xeon).", "rev-vdW-DF2 single point on a slab in our DFT code, with a search for lower electronic states, 4 runs (80 to 93 atoms): 22 to 925 s each on 16 vCPUs (AMD EPYC, Intel Xeon).", "a search for a fragment's poses with the learned potential PET-MAD (77 atoms): 649 s on 16 vCPUs (AMD EPYC).", "a search for a fragment's poses among spectators with the learned potential PET-MAD (93 atoms): 261 s on 16 vCPUs (AMD EPYC).", "r²SCAN+rVV10 single point on a slab in our DFT code, with a search for lower electronic states, 2 runs (80 to 93 atoms): 198 to 809 s each on 16 vCPUs (AMD EPYC, Intel Xeon).", "optB88-vdW single point on a slab in our DFT code, with a search for lower electronic states, 2 runs (80 to 93 atoms): 42 to 132 s each on 16 vCPUs (AMD EPYC, Intel Xeon).", "RPBE single point on a slab in our DFT code, with a search for lower electronic states, 2 runs (80 to 93 atoms): 51 to 61 s each on 16 vCPUs (AMD EPYC, Intel Xeon).", "rev-vdW-DF2 force constants of an adsorbate by finite differences in our DFT code, 3 runs (93 atoms): 289 to 485 s each on 16 vCPUs (AMD EPYC, Intel Xeon)."]}